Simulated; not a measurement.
{"formula": "FeTi3Sn2(PO4)6", "space_group": "P1", "property": "infrared spectrum", "method": {"name": "r²SCAN+U (U = 2.5 eV on Fe and 1.4 eV on Ti), from the harmonic vibrations at Γ and the Born charges, with those charges from Berry phases, and with the electronic permittivity in HSE06", "program": "dft", "known_error": "In our tests of r²SCAN on 200 measured infrared and Raman lines of 41 crystals, half of the frequencies were within 1.6% and nine in ten within 7%, soft ones worst, but no intensity was compared with a measurement; none of those tests was on a magnet."}, "notes": ["In our tests HSE06's electronic permittivity was 5% below the measured one in MnO, and 7 to 25% below PBEsol+U's in four oxides.", "By symmetry, the optical modes are 105A, seen in both Raman and infrared spectra.", "Only a few kinds of bond are examined in naming a mode's motion, so it may also stretch others.", "The lines are at their harmonic, transverse frequencies. Stability away from Γ wasn't calculated. Intensities are areas, averaged over directions and for a mole of the formula as it's written. A relative one has the largest as 100. Only the main shares of the kinetic energy are given.", "The values leave out spin–orbit coupling.", "The remaining notes are on the crystal's structure and ground state.", "In our tests on oxides, the gap in r²SCAN with a U missed measured ones by 0.5 eV on average, and was about as often too wide as too narrow.", "r²SCAN+U can choose the wrong magnetic order, or give one to a crystal that really has none.", "With a U, an order of the d orbitals can distort a crystal far more than it really does."], "caution": "Some of these results are doubtful; see the notes after them.", "values": {"infrared_active_lines": 105, "strongest_line_cm-1": 987, "its_intensity_km_per_mol": 3410, "total_intensity_km_per_mol": 48550, "highest_polar_longitudinal_frequency_cm-1": 1258, "lines": [{"frequency_cm-1": 64, "symmetry": "A", "relative_intensity": 0, "raman_active": true, "kinetic_energy": "Sn 66%, O 26%"}, {"frequency_cm-1": 66, "symmetry": "A", "relative_intensity": 0, "raman_active": true, "kinetic_energy": "Sn 78%"}, {"frequency_cm-1": 71, "symmetry": "A", "relative_intensity": 1, "raman_active": true, "kinetic_energy": "Sn 44%, O 43%"}, {"frequency_cm-1": 71, "symmetry": "A", "relative_intensity": 1, "raman_active": true, "kinetic_energy": "Sn 44%, O 44%"}, {"frequency_cm-1": 85, "symmetry": "A", "relative_intensity": 0, "raman_active": true, "kinetic_energy": "Sn 58%, O 29%"}, {"frequency_cm-1": 89, "symmetry": "A", "relative_intensity": 0, "raman_active": true, "kinetic_energy": "O 48%, Sn 36%"}, {"frequency_cm-1": 97, "symmetry": "A", "relative_intensity": 0, "raman_active": true, "kinetic_energy": "O 60%, Sn 19%"}, {"frequency_cm-1": 109, "symmetry": "A", "relative_intensity": 1, "raman_active": true, "kinetic_energy": "O 69%"}, {"frequency_cm-1": 113, "symmetry": "A", "relative_intensity": 0, "raman_active": true, "kinetic_energy": "O 72%"}, {"frequency_cm-1": 124, "symmetry": "A", "relative_intensity": 0, "raman_active": true, "kinetic_energy": "O 64%, P 16%"}, {"frequency_cm-1": 130, "symmetry": "A", "relative_intensity": 2, "raman_active": true, "kinetic_energy": "O 74%, Sn 18%", "motion": "turns PO₄ groups"}, {"frequency_cm-1": 133, "symmetry": "A", "relative_intensity": 1, "raman_active": true, "kinetic_energy": "O 69%"}, {"frequency_cm-1": 137, "symmetry": "A", "relative_intensity": 5, "raman_active": true, "kinetic_energy": "O 45%, Sn 40%"}, {"frequency_cm-1": 144, "symmetry": "A", "relative_intensity": 0, "raman_active": true, "kinetic_energy": "O 77%", "motion": "turns PO₄ groups"}, {"frequency_cm-1": 145, "symmetry": "A", "relative_intensity": 0, "raman_active": true, "kinetic_energy": "O 49%, Fe 18%"}, {"frequency_cm-1": 146, "symmetry": "A", "relative_intensity": 0, "raman_active": true, "kinetic_energy": "O 55%"}, {"frequency_cm-1": 156, "symmetry": "A", "relative_intensity": 2, "raman_active": true, "kinetic_energy": "O 57%, P 23%", "motion": "shifts PO₄ groups"}, {"frequency_cm-1": 166, "symmetry": "A", "relative_intensity": 0, "raman_active": true, "kinetic_energy": "O 41%, Fe 35%"}, {"frequency_cm-1": 169, "symmetry": "A", "relative_intensity": 3, "raman_active": true, "kinetic_energy": "O 66%"}, {"frequency_cm-1": 170, "symmetry": "A", "relative_intensity": 3, "raman_active": true, "kinetic_energy": "O 64%"}, {"frequency_cm-1": 176, "symmetry": "A", "relative_intensity": 0, "raman_active": true, "kinetic_energy": "O 74%"}, {"frequency_cm-1": 186, "symmetry": "A", "relative_intensity": 0, "raman_active": true, "kinetic_energy": "O 55%, Ti 22%, P 15%"}, {"frequency_cm-1": 191, "symmetry": "A", "relative_intensity": 0, "raman_active": true, "kinetic_energy": "O 53%, Ti 24%, P 18%"}, {"frequency_cm-1": 196, "symmetry": "A", "relative_intensity": 0, "raman_active": true, "kinetic_energy": "O 69%, P 23%", "motion": "shifts PO₄ groups"}, {"frequency_cm-1": 207, "symmetry": "A", "relative_intensity": 7, "raman_active": true, "kinetic_energy": "O 74%"}, {"frequency_cm-1": 208, "symmetry": "A", "relative_intensity": 7, "raman_active": true, "kinetic_energy": "O 74%"}, {"frequency_cm-1": 214, "symmetry": "A", "relative_intensity": 4, "raman_active": true, "kinetic_energy": "O 78%", "motion": "turns PO₄ groups"}, {"frequency_cm-1": 221, "symmetry": "A", "relative_intensity": 2, "raman_active": true, "kinetic_energy": "O 79%", "motion": "turns PO₄ groups"}, {"frequency_cm-1": 224, "symmetry": "A", "relative_intensity": 1, "raman_active": true, "kinetic_energy": "O 69%, Fe 16%"}, {"frequency_cm-1": 237, "symmetry": "A", "relative_intensity": 0, "raman_active": true, "kinetic_energy": "O 80%, P 16%"}, {"frequency_cm-1": 243, "symmetry": "A", "relative_intensity": 6, "raman_active": true, "kinetic_energy": "O 75%"}, {"frequency_cm-1": 248, "symmetry": "A", "relative_intensity": 10, "raman_active": true, "kinetic_energy": "O 72%"}, {"frequency_cm-1": 251, "symmetry": "A", "relative_intensity": 9, "raman_active": true, "kinetic_energy": "O 61%"}, {"frequency_cm-1": 260, "symmetry": "A", "relative_intensity": 0, "raman_active": true, "kinetic_energy": "O 80%, P 16%", "motion": "shifts PO₄ groups"}, {"frequency_cm-1": 260, "symmetry": "A", "relative_intensity": 3, "raman_active": true, "kinetic_energy": "O 83%"}, {"frequency_cm-1": 269, "symmetry": "A", "relative_intensity": 15, "raman_active": true, "kinetic_energy": "O 68%"}, {"frequency_cm-1": 273, "symmetry": "A", "relative_intensity": 3, "raman_active": true, "kinetic_energy": "O 66%, P 16%", "motion": "shifts PO₄ groups"}, {"frequency_cm-1": 284, "symmetry": "A", "relative_intensity": 6, "raman_active": true, "kinetic_energy": "O 75%, Ti 15%", "motion": "turns PO₄ groups"}, {"frequency_cm-1": 286, "symmetry": "A", "relative_intensity": 10, "raman_active": true, "kinetic_energy": "O 80%"}, {"frequency_cm-1": 286, "symmetry": "A", "relative_intensity": 4, "raman_active": true, "kinetic_energy": "O 84%", "motion": "turns PO₄ groups"}, {"frequency_cm-1": 294, "symmetry": "A", "relative_intensity": 2, "raman_active": true, "kinetic_energy": "O 65%, Fe 18%"}, {"frequency_cm-1": 306, "symmetry": "A", "relative_intensity": 49, "raman_active": true, "kinetic_energy": "O 49%, Ti 44%"}, {"frequency_cm-1": 314, "symmetry": "A", "relative_intensity": 5, "raman_active": true, "kinetic_energy": "O 57%, Ti 39%"}, {"frequency_cm-1": 316, "symmetry": "A", "relative_intensity": 4, "raman_active": true, "kinetic_energy": "O 58%, Ti 38%"}, {"frequency_cm-1": 321, "symmetry": "A", "relative_intensity": 40, "raman_active": true, "kinetic_energy": "O 62%, Ti 31%"}, {"frequency_cm-1": 344, "symmetry": "A", "relative_intensity": 48, "raman_active": true, "kinetic_energy": "O 54%, Ti 44%"}, {"frequency_cm-1": 345, "symmetry": "A", "relative_intensity": 61, "raman_active": true, "kinetic_energy": "O 54%, Ti 43%"}, {"frequency_cm-1": 353, "symmetry": "A", "relative_intensity": 38, "raman_active": true, "kinetic_energy": "O 62%, Ti 30%"}, {"frequency_cm-1": 355, "symmetry": "A", "relative_intensity": 46, "raman_active": true, "kinetic_energy": "O 65%, Ti 31%"}, {"frequency_cm-1": 357, "symmetry": "A", "relative_intensity": 32, "raman_active": true, "kinetic_energy": "O 66%, Ti 31%"}, {"frequency_cm-1": 378, "symmetry": "A", "relative_intensity": 5, "raman_active": true, "kinetic_energy": "O 95%", "motion": "bends PO₄ groups"}, {"frequency_cm-1": 378, "symmetry": "A", "relative_intensity": 5, "raman_active": true, "kinetic_energy": "O 95%", "motion": "bends PO₄ groups"}, {"frequency_cm-1": 381, "symmetry": "A", "relative_intensity": 19, "raman_active": true, "kinetic_energy": "O 72%, Ti 17%"}, {"frequency_cm-1": 398, "symmetry": "A", "relative_intensity": 4, "raman_active": true, "kinetic_energy": "O 94%", "motion": "bends PO₄ groups"}, {"frequency_cm-1": 399, "symmetry": "A", "relative_intensity": 4, "raman_active": true, "kinetic_energy": "O 92%", "motion": "bends PO₄ groups"}, {"frequency_cm-1": 426, "symmetry": "A", "relative_intensity": 0, "raman_active": true, "kinetic_energy": "O 95%", "motion": "bends PO₄ groups"}, {"frequency_cm-1": 427, "symmetry": "A", "relative_intensity": 2, "raman_active": true, "kinetic_energy": "O 86%", "motion": "bends PO₄ groups"}, {"frequency_cm-1": 432, "symmetry": "A", "relative_intensity": 3, "raman_active": true, "kinetic_energy": "O 85%", "motion": "bends PO₄ groups"}, {"frequency_cm-1": 440, "symmetry": "A", "relative_intensity": 3, "raman_active": true, "kinetic_energy": "O 93%", "motion": "bends PO₄ groups"}, {"frequency_cm-1": 441, "symmetry": "A", "relative_intensity": 2, "raman_active": true, "kinetic_energy": "O 70%, Ti 26%", "motion": "bends PO₄ groups"}, {"frequency_cm-1": 451, "symmetry": "A", "relative_intensity": 0, "raman_active": true, "kinetic_energy": "O 95%", "motion": "bends PO₄ groups"}, {"frequency_cm-1": 452, "symmetry": "A", "relative_intensity": 0, "raman_active": true, "kinetic_energy": "O 96%", "motion": "bends PO₄ groups"}, {"frequency_cm-1": 471, "symmetry": "A", "relative_intensity": 0, "raman_active": true, "kinetic_energy": "O 94%", "motion": "bends PO₄ groups"}, {"frequency_cm-1": 531, "symmetry": "A", "relative_intensity": 0, "raman_active": true, "kinetic_energy": "O 63%, P 36%", "motion": "bends PO₄ groups"}, {"frequency_cm-1": 531, "symmetry": "A", "relative_intensity": 1, "raman_active": true, "kinetic_energy": "O 64%, P 36%", "motion": "bends PO₄ groups"}, {"frequency_cm-1": 543, "symmetry": "A", "relative_intensity": 9, "raman_active": true, "kinetic_energy": "O 65%, P 31%", "motion": "bends PO₄ groups"}, {"frequency_cm-1": 543, "symmetry": "A", "relative_intensity": 9, "raman_active": true, "kinetic_energy": "O 64%, P 31%", "motion": "bends PO₄ groups"}, {"frequency_cm-1": 547, "symmetry": "A", "relative_intensity": 0, "raman_active": true, "kinetic_energy": "O 64%, P 32%", "motion": "bends PO₄ groups"}, {"frequency_cm-1": 556, "symmetry": "A", "relative_intensity": 0, "raman_active": true, "kinetic_energy": "O 68%, P 29%", "motion": "bends PO₄ groups"}, {"frequency_cm-1": 561, "symmetry": "A", "relative_intensity": 3, "raman_active": true, "kinetic_energy": "O 66%, P 30%", "motion": "bends PO₄ groups"}, {"frequency_cm-1": 561, "symmetry": "A", "relative_intensity": 4, "raman_active": true, "kinetic_energy": "O 66%, P 29%", "motion": "bends PO₄ groups"}, {"frequency_cm-1": 571, "symmetry": "A", "relative_intensity": 0, "raman_active": true, "kinetic_energy": "O 58%, P 38%", "motion": "bends PO₄ groups"}, {"frequency_cm-1": 587, "symmetry": "A", "relative_intensity": 3, "raman_active": true, "kinetic_energy": "O 56%, P 32%", "motion": "bends PO₄ groups"}, {"frequency_cm-1": 589, "symmetry": "A", "relative_intensity": 4, "raman_active": true, "kinetic_energy": "O 54%, P 34%", "motion": "bends PO₄ groups"}, {"frequency_cm-1": 590, "symmetry": "A", "relative_intensity": 4, "raman_active": true, "kinetic_energy": "O 54%, P 34%", "motion": "bends PO₄ groups"}, {"frequency_cm-1": 625, "symmetry": "A", "relative_intensity": 12, "raman_active": true, "kinetic_energy": "O 57%, P 38%", "motion": "bends PO₄ groups"}, {"frequency_cm-1": 625, "symmetry": "A", "relative_intensity": 5, "raman_active": true, "kinetic_energy": "O 62%, P 33%", "motion": "bends PO₄ groups"}, {"frequency_cm-1": 628, "symmetry": "A", "relative_intensity": 1, "raman_active": true, "kinetic_energy": "O 63%, P 30%", "motion": "bends PO₄ groups"}, {"frequency_cm-1": 647, "symmetry": "A", "relative_intensity": 0, "raman_active": true, "kinetic_energy": "O 59%, P 29%", "motion": "bends PO₄ groups"}, {"frequency_cm-1": 648, "symmetry": "A", "relative_intensity": 0, "raman_active": true, "kinetic_energy": "O 58%, P 30%", "motion": "bends PO₄ groups"}, {"frequency_cm-1": 668, "symmetry": "A", "relative_intensity": 0, "raman_active": true, "kinetic_energy": "O 67%, P 22%", "motion": "bends PO₄ groups"}, {"frequency_cm-1": 873, "symmetry": "A", "relative_intensity": 84, "raman_active": true, "kinetic_energy": "O 70%, P 29%", "motion": "stretches P–O antisymmetrically"}, {"frequency_cm-1": 877, "symmetry": "A", "relative_intensity": 88, "raman_active": true, "kinetic_energy": "O 70%, P 29%", "motion": "stretches P–O antisymmetrically"}, {"frequency_cm-1": 926, "symmetry": "A", "relative_intensity": 45, "raman_active": true, "kinetic_energy": "O 64%, P 36%", "motion": "stretches P–O antisymmetrically"}, {"frequency_cm-1": 928, "symmetry": "A", "relative_intensity": 47, "raman_active": true, "kinetic_energy": "O 65%, P 35%", "motion": "stretches P–O antisymmetrically"}, {"frequency_cm-1": 961, "symmetry": "A", "relative_intensity": 42, "raman_active": true, "kinetic_energy": "O 67%, P 32%", "motion": "stretches P–O antisymmetrically"}, {"frequency_cm-1": 962, "symmetry": "A", "relative_intensity": 15, "raman_active": true, "kinetic_energy": "O 69%, P 30%", "motion": "stretches P–O"}, {"frequency_cm-1": 972, "symmetry": "A", "relative_intensity": 19, "raman_active": true, "kinetic_energy": "O 70%, P 29%", "motion": "stretches P–O"}, {"frequency_cm-1": 984, "symmetry": "A", "relative_intensity": 86, "raman_active": true, "kinetic_energy": "O 63%, P 37%", "motion": "stretches P–O antisymmetrically"}, {"frequency_cm-1": 987, "symmetry": "A", "relative_intensity": 100, "raman_active": true, "kinetic_energy": "O 63%, P 36%", "motion": "stretches P–O antisymmetrically"}, {"frequency_cm-1": 1008, "symmetry": "A", "relative_intensity": 38, "raman_active": true, "kinetic_energy": "O 83%, P 16%", "motion": "stretches P–O"}, {"frequency_cm-1": 1030, "symmetry": "A", "relative_intensity": 91, "raman_active": true, "kinetic_energy": "O 66%, P 34%", "motion": "stretches P–O antisymmetrically"}, {"frequency_cm-1": 1040, "symmetry": "A", "relative_intensity": 7, "raman_active": true, "kinetic_energy": "O 82%, P 17%", "motion": "stretches P–O"}, {"frequency_cm-1": 1042, "symmetry": "A", "relative_intensity": 0, "raman_active": true, "kinetic_energy": "O 84%", "motion": "stretches P–O"}, {"frequency_cm-1": 1051, "symmetry": "A", "relative_intensity": 39, "raman_active": true, "kinetic_energy": "O 89%", "motion": "stretches P–O"}, {"frequency_cm-1": 1052, "symmetry": "A", "relative_intensity": 39, "raman_active": true, "kinetic_energy": "O 83%, P 16%", "motion": "stretches P–O"}, {"frequency_cm-1": 1055, "symmetry": "A", "relative_intensity": 5, "raman_active": true, "kinetic_energy": "O 83%, P 16%", "motion": "stretches P–O"}, {"frequency_cm-1": 1063, "symmetry": "A", "relative_intensity": 6, "raman_active": true, "kinetic_energy": "O 78%, P 21%", "motion": "stretches P–O"}, {"frequency_cm-1": 1074, "symmetry": "A", "relative_intensity": 14, "raman_active": true, "kinetic_energy": "O 66%, P 34%", "motion": "stretches P–O antisymmetrically"}, {"frequency_cm-1": 1079, "symmetry": "A", "relative_intensity": 10, "raman_active": true, "kinetic_energy": "O 68%, P 31%", "motion": "stretches P–O antisymmetrically"}, {"frequency_cm-1": 1096, "symmetry": "A", "relative_intensity": 23, "raman_active": true, "kinetic_energy": "O 62%, P 37%", "motion": "stretches P–O antisymmetrically"}, {"frequency_cm-1": 1124, "symmetry": "A", "relative_intensity": 22, "raman_active": true, "kinetic_energy": "O 62%, P 37%", "motion": "stretches P–O antisymmetrically"}, {"frequency_cm-1": 1130, "symmetry": "A", "relative_intensity": 30, "raman_active": true, "kinetic_energy": "O 67%, P 33%", "motion": "stretches P–O antisymmetrically"}, {"frequency_cm-1": 1195, "symmetry": "A", "relative_intensity": 14, "raman_active": true, "kinetic_energy": "O 65%, P 35%", "motion": "stretches P–O antisymmetrically"}, {"frequency_cm-1": 1242, "symmetry": "A", "relative_intensity": 12, "raman_active": true, "kinetic_energy": "O 67%, P 33%", "motion": "stretches P–O antisymmetrically"}]}, "structure": {"cell": {"a": 8.374, "b": 8.376, "c": 9.143, "alpha": 90.04, "beta": 117.13, "gamma": 119.96}, "sites": [["Fe", "1a", 0, 0, 0], ["Ti", "1a", 0.0244, 0.5127, 0.5374], ["Ti", "1a", 0.6107, 0.3056, 0.9181], ["Ti", "1a", 0.6307, 0.8163, 0.4467], ["Sn", "1a", 0.2641, 0.1332, 0.3976], ["Sn", "1a", 0.3534, 0.6774, 0.029], ["P", "1a", 0.1038, 0.4172, 0.2267], ["P", "1a", 0.1111, 0.2061, 0.733], ["P", "1a", 0.5246, 0.9062, 0.7315], ["P", "1a", 0.5404, 0.1235, 0.2286], ["P", "1a", 0.8099, 0.6882, 0.2271], ["P", "1a", 0.8231, 0.619, 0.732], ["O", "1a", 0.0037, 0.8024, 0.8784], ["O", "1a", 0.0697, 0.2033, 0.8771], ["O", "1a", 0.0732, 0.2189, 0.2056], ["O", "1a", 0.1226, 0.4769, 0.3932], ["O", "1a", 0.1492, 0.3889, 0.6796], ["O", "1a", 0.2884, 0.7614, 0.6778], ["O", "1a", 0.307, 0.1973, 0.7811], ["O", "1a", 0.3255, 0.571, 0.2466], ["O", "1a", 0.3526, 0.134, 0.2082], ["O", "1a", 0.4916, 0.9212, 0.2475], ["O", "1a", 0.5366, 0.8866, 0.5662], ["O", "1a", 0.5582, 0.1425, 0.0705], ["O", "1a", 0.58, 0.1105, 0.7791], ["O", "1a", 0.6529, 0.5133, 0.0686], ["O", "1a", 0.6648, 0.4687, 0.7775], ["O", "1a", 0.6712, 0.8683, 0.8753], ["O", "1a", 0.6763, 0.7564, 0.2475], ["O", "1a", 0.6805, 0.6532, 0.5678], ["O", "1a", 0.7479, 0.2698, 0.3948], ["O", "1a", 0.9143, 0.0292, 0.5682], ["O", "1a", 0.9146, 0.6453, 0.3926], ["O", "1a", 0.9172, 0.5303, 0.6791], ["O", "1a", 0.9271, 0.4163, 0.0689], ["O", "1a", 0.9876, 0.8561, 0.2067]], "relaxed_in": "r²SCAN+U (U = 2.5 eV on Fe and 1.4 eV on Ti)", "starting_structure": "a calculated one from the Materials Project"}, "ground_state": {"method": "r²SCAN+U", "program": "dft", "energy_above_hull_meV_per_atom": 5, "magnetic_order": "ferromagnetic", "kind_of_order_is_decided_in_this_method": false}, "notes_on_the_results": {"notes": ["The second strongest line, at 1030 cm⁻¹, is 91% as strong as the strongest, so a small error could make them change places.", "The Born charges, as means over directions and each element's atoms, are 2.51 for Fe, 5.81 for Ti, 2.97 for Sn, 4.50 for P and −2.20 for O. A line's dipole needn't follow from the mean Born charges, since their principal values run from 2.53 to 4.28 for Sn, from 3.34 to 5.50 for P and from −4.92 to −1.00 for O.", "The remaining notes are on the crystal's structure and ground state.", "The crystal's structure is within 0.1 Å of space group R3.", "The crystal's relaxation began in space group R3 with 36 atoms in the primitive cell, and didn't keep that symmetry.", "The magnetic order is undecided, since the lowest states are too close to rank with confidence. The spins lie 8.4 Å or more apart and hardly couple, so they would be paramagnetic at all but the lowest temperatures."]}, "run_times": {"this_property": ["r²SCAN+U finite-difference Γ-point phonons with their ground state (36 atoms, 60 k-points, spin-polarised): 3.2 h on 16 vCPUs (Intel Xeon).", "r²SCAN+U single point with Berry-phase polarisation, 217 runs (36 atoms, 100 k-points, spin-polarised): 2.1 to 7.7 min each on 16 vCPUs, summing to 13 h.", "HSE06 single point (36 atoms, 3×3×3 k-mesh, spin-polarised): 85 min on 16 vCPUs (Intel Xeon).", "HSE06 DFPT permittivity and Born charges with their ground state (36 atoms, 3×3×3 k-mesh, further k-points of its own for the field's response, spin-polarised): 31 min on 32 vCPUs (Intel Xeon).", "Together these used 297 vCPU-hours."]}}